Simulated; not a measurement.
{"series": "SiCl3CH3*, on the clean faces of conductors", "what_changes": "the face", "about": "These values are gathered from the members' own records, and the series may have further members that aren't given here. A pair of members is compared in the methods that have both. The methods disagree on it if two put it in opposite orders, each by more than any stated margin, and it's otherwise too close to tell if one is within that margin. Signs are counted likewise. A percentage is null where the mean size is within the margin. Agreement between methods doesn't show that they're right.", "quantities": [{"quantity": "the energy of SiCl3CH3(g) → SiCl3CH3*, in eV", "methods_and_checks": ["Plane-wave PAW DFT. rev-vdW-DF2 made the structures and vibrations, from starts that learned potentials proposed, and r²SCAN+rVV10, optB88-vdW and RPBE are single points on those structures. optB88-vdW is close kin to rev-vdW-DF2, so their agreement shows little, and RPBE has no dispersion, so it binds large fragments too weakly. A star marks what is adsorbed. Each fragment is alone in its cell on a clean face, where a film that grows is crowded and rough. Energies are electronic, with no zero-point energy unless they say so. Against 9 binding energies of H, O and small molecules on Ru, Rh and Ir, derived from measurements, the mean absolute error was 0.33 eV (29% of the mean size) in rev-vdW-DF2, 0.49 (43%) in r²SCAN+rVV10, 0.33 (29%) in optB88-vdW and 0.29 (25%) in RPBE. In rev-vdW-DF2, all of them were too strong. RPBE's error is mostly that of NH₃ and two alkanes, which it binds too weakly or not at all. In rev-vdW-DF2, 7 differences between them of over 0.2 eV (0.61 on average) were 25% off, and 100% had the right sign. So rev-vdW-DF2 missed our pass mark (0.2 eV and 25%, with differences under 50% off and 85% right in sign). Trends between faces are barely tested. No measured case had a halogen, a precursor or a large ligand, or was on Mo or a compound."], "members": [{"member": "C49-TiSi₂(021)", "rev-vdW-DF2": -0.39, "r²SCAN+rVV10": -0.39, "optB88-vdW": -0.49, "RPBE": 0.17}, {"member": "C54-TiSi₂(111)", "rev-vdW-DF2": -0.39, "r²SCAN+rVV10": -0.4, "optB88-vdW": -0.5, "RPBE": 0.21}, {"member": "C54-TiSi₂(131)", "rev-vdW-DF2": -0.95, "r²SCAN+rVV10": -1.0, "optB88-vdW": -1.04, "RPBE": 0.03}, {"member": "Co(0001)", "rev-vdW-DF2": -0.47, "r²SCAN+rVV10": -0.59, "optB88-vdW": -0.58, "RPBE": 0.39}, {"member": "CoSi(100)", "rev-vdW-DF2": -0.7, "r²SCAN+rVV10": -0.8, "optB88-vdW": -0.78, "RPBE": 0.19}, {"member": "CoSi₂(110)", "rev-vdW-DF2": -0.48, "r²SCAN+rVV10": -0.53, "optB88-vdW": -0.59, "RPBE": 0.26}, {"member": "CoSi₂(111)", "rev-vdW-DF2": -0.41, "r²SCAN+rVV10": -0.43, "optB88-vdW": -0.52, "RPBE": 0.21}, {"member": "CsCl-type RuSi(110)", "rev-vdW-DF2": -0.48, "r²SCAN+rVV10": -0.61, "optB88-vdW": -0.53, "RPBE": 0.51}, {"member": "Cu(111)", "rev-vdW-DF2": -0.41, "r²SCAN+rVV10": -0.54, "optB88-vdW": -0.53, "RPBE": 0.32}, {"member": "HfSi(210)", "rev-vdW-DF2": -0.71, "r²SCAN+rVV10": -0.76, "optB88-vdW": -0.8, "RPBE": 0.13}, {"member": "Ir(111)", "rev-vdW-DF2": -0.51, "r²SCAN+rVV10": -0.7, "optB88-vdW": -0.61, "RPBE": 0.45}, {"member": "IrSi(011)", "rev-vdW-DF2": -0.48, "r²SCAN+rVV10": -0.57, "optB88-vdW": -0.58, "RPBE": 0.27}, {"member": "MnP-type RhSi(011)", "rev-vdW-DF2": -0.47, "r²SCAN+rVV10": -0.54, "optB88-vdW": -0.59, "RPBE": 0.27}, {"member": "Mo(110)", "rev-vdW-DF2": -0.69, "r²SCAN+rVV10": -0.8, "optB88-vdW": -0.76, "RPBE": 0.35}, {"member": "Mo₃Si(110)", "rev-vdW-DF2": -0.48, "r²SCAN+rVV10": -0.52, "optB88-vdW": -0.58, "RPBE": 0.32}, {"member": "Mo₅Si₃(110)", "rev-vdW-DF2": -0.42, "r²SCAN+rVV10": -0.45, "optB88-vdW": -0.53, "RPBE": 0.22}, {"member": "NbSi₂(10-12)", "rev-vdW-DF2": -0.43, "r²SCAN+rVV10": -0.43, "optB88-vdW": -0.54, "RPBE": 0.2}, {"member": "Ni(111)", "rev-vdW-DF2": -0.48, "r²SCAN+rVV10": -0.62, "optB88-vdW": -0.61, "RPBE": 0.37}, {"member": "NiSi(010)", "rev-vdW-DF2": -0.43, "r²SCAN+rVV10": -0.49, "optB88-vdW": -0.53, "RPBE": 0.3}, {"member": "NiSi(111)", "rev-vdW-DF2": -0.45, "r²SCAN+rVV10": -0.47, "optB88-vdW": -0.56, "RPBE": 0.21}, {"member": "NiSi₂(111)", "rev-vdW-DF2": -0.41, "r²SCAN+rVV10": -0.43, "optB88-vdW": -0.52, "RPBE": 0.22}, {"member": "PtSi(011)", "rev-vdW-DF2": -0.41, "r²SCAN+rVV10": -0.45, "optB88-vdW": -0.53, "RPBE": 0.22}, {"member": "Ru(0001)", "rev-vdW-DF2": -0.66, "r²SCAN+rVV10": -0.88, "optB88-vdW": -0.72, "RPBE": 0.5}, {"member": "TaSi₂(10-12)", "rev-vdW-DF2": -0.43, "r²SCAN+rVV10": -0.44, "optB88-vdW": -0.54, "RPBE": 0.21}, {"member": "TiSi(210)", "rev-vdW-DF2": -0.62, "r²SCAN+rVV10": -0.64, "optB88-vdW": -0.72, "RPBE": 0.18}, {"member": "Ti₅Si₃(0001)", "note": "It has no spin in r²SCAN+rVV10, which would make the slab a stronger magnet. Its energy includes rev-vdW-DF2's change with spin less the clean slab's, of -0.02 eV. It had the program's warning on its electronic state: unconfirmed state.", "rev-vdW-DF2": -1.04, "r²SCAN+rVV10": -1.11, "optB88-vdW": -1.09, "RPBE": 0.14}, {"member": "W(110)", "rev-vdW-DF2": -0.64, "r²SCAN+rVV10": -0.78, "optB88-vdW": -0.69, "RPBE": 0.39}, {"member": "ZrSi₂(021)", "rev-vdW-DF2": -0.4, "r²SCAN+rVV10": -0.42, "optB88-vdW": -0.51, "RPBE": 0.2}, {"member": "hexagonal MoSi₂(10-11)", "rev-vdW-DF2": -0.47, "r²SCAN+rVV10": -0.48, "optB88-vdW": -0.58, "RPBE": 0.2}, {"member": "tetragonal MoSi₂(110)", "rev-vdW-DF2": -1.7, "r²SCAN+rVV10": -1.56, "optB88-vdW": -1.73, "RPBE": -0.23}, {"member": "tetragonal MoSi₂(112)", "rev-vdW-DF2": -0.44, "r²SCAN+rVV10": -0.46, "optB88-vdW": -0.55, "RPBE": 0.21}, {"member": "tetragonal WSi₂(112)", "rev-vdW-DF2": -0.44, "r²SCAN+rVV10": -0.46, "optB88-vdW": -0.54, "RPBE": 0.22}, {"member": "δ-Ni₂Si(100)", "rev-vdW-DF2": -1.05, "r²SCAN+rVV10": -1.26, "optB88-vdW": -1.09, "RPBE": -0.03}], "agreement": {"margin": 0.05, "all methods but RPBE": {"on_each_member's_sign": {"agree": 33, "disagree": 0}, "on_each_pair's_order": {"agree": 309, "disagree": 6, "too_close_to_tell": 213}}, "all methods": {"on_each_member's_sign": {"agree": 1, "disagree": 30, "too_close_to_tell": 2}, "on_each_pair's_order": {"agree": 157, "disagree": 188, "too_close_to_tell": 183}}, "r²SCAN+rVV10 against rev-vdW-DF2": {"on_each_member's_sign": {"agree": 33, "disagree": 0}, "on_each_pair's_order": {"agree": 326, "disagree": 2, "too_close_to_tell": 200}, "mean_difference": -0.0627, "mean_absolute_difference_as_percent_of_the_mean_size": 12.4, "mean_absolute_difference_in_changes_between_members_as_percent_of_their_mean_size": 32.6}, "optB88-vdW against rev-vdW-DF2": {"on_each_member's_sign": {"agree": 33, "disagree": 0}, "on_each_pair's_order": {"agree": 319, "disagree": 0, "too_close_to_tell": 209}, "mean_difference": -0.0945, "mean_absolute_difference_as_percent_of_the_mean_size": 16.5, "mean_absolute_difference_in_changes_between_members_as_percent_of_their_mean_size": 11.4}, "RPBE against rev-vdW-DF2": {"on_each_member's_sign": {"agree": 1, "disagree": 30, "too_close_to_tell": 2}, "on_each_pair's_order": {"agree": 166, "disagree": 111, "too_close_to_tell": 251}, "mean_difference": 0.811, "mean_absolute_difference_as_percent_of_the_mean_size": 141.2, "mean_absolute_difference_in_changes_between_members_as_percent_of_their_mean_size": 95.5}}}]}